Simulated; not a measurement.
{"what": "Modifying a surface, as before an etch: added Cl, on bare Pd(110)", "coverage": "8 Cl atoms in the cell, which is 9.3 per nm², or 1 for each (1×1) cell of the unreconstructed face", "series": "The coverage changes, through 1, 2, 4, 6, 8, 12 and 16 in the cell.", "method": "Plane-wave PAW DFT in our DFT code, with a smooth cutoff centred on 570 eV, a shifted 3×4 mesh, a dipole correction, and Gaussian smearing of 0.2 eV, extrapolated to zero. Slabs and gases were relaxed in r²SCAN+rVV10. RPBE and rev-vdW-DF2 are single points on the r²SCAN+rVV10 structures and lattice, and of those only rev-vdW-DF2 has dispersion. The cell keeps the untreated lattice, so a modified layer can be strained. Energies have no zero-point, thermal or spin–orbit terms, and none is a barrier. Each slab's energy had a search for lower electronic states, spin-polarised ones included. Each gas is the lowest of a few shapes, in each functional's own lowest spin, which needn't be the measured ground state.", "starting_surface": "Pd₆₄, over 85.6 Å². The slab was cut from the bulk crystal, with 8 atomic layers. The lowest 3 are held at the bulk's places.", "search": "Basin hopping with short anneals, on the learned potentials PET-MAD-XS and PET-MAD-S (1.6), which have no spin, tried 14,449 structures, with the added atoms on the surface, in its bonds and beneath it. From the lowest, 400 more were tried on another learned potential. The lowest structures on like materials were also tried here, first on a learned potential. The surface's own atoms could move, but none was added or lost. A structure didn't count if a molecule had come off, if two like added atoms had bonded, if one lay among the held atoms, or if it stood over 6 Å above the starting top. DFT calculated 20 of them and relaxed 11, with PET-MAD-S choosing the optimiser's steps. The lowest in this cell needn't be the real surface's form, nor one that it can reach.", "known_errors": "This kind's check against measurements passed for structures, and missed for energies and levels. In r²SCAN+rVV10, 25 bond lengths of adatoms on metals, Si and Ge were off by a mean 1.3% (0.03 Å), and the commonest site was right in all 30 layers, though for I on Ni(100) the lowest structure was a rebuilt one, and not the measured overlayer. It overbound H, O, Cl and I on metals by a mean 12% of the bond to the free atom (0.41 eV in 14 cases, against a mark of 8%), and by 28% in the four with a halogen. On those 14, rev-vdW-DF2 erred by 12% and RPBE by 5%. They take the lowest calculated coverage, which can be below the measured one. In r²SCAN+rVV10, eight changes of a work function, ionisation energy or electron affinity were off by a mean 38% (0.51 eV, against a mark of 25%), and 11 of 12 measured signs were right. The largest error was 87% (2.6 eV), for O on diamond, where the search found a rebuilt layer that the real surface needn't have. Against nine measured enthalpies of reactions among main-group gases, the bare electronic energies were off by a mean 2% (0.16 eV) in r²SCAN+rVV10, 8% in RPBE, 5% in rev-vdW-DF2 and 2% in HSE06. Against four of tungsten's fluorides, which also lack spin–orbit coupling, r²SCAN+rVV10 overbound by a mean 7% (0.9 eV). Removal energies haven't been checked against measurements, and aren't etch rates. They can jump by several eV between coverages, with how well the hole heals. Of about 1,600 whose remaining atoms another calculation also reached, a fifth were over 10% lower with the rest in its lowest known form. RPBE's removal energies can be far below the others'. In one test each on Si, TiN and HfO₂, relaxing the slabs in RPBE at its own volume raised them by 1, 5 and 19% (up to 0.65 eV), which closed under a fifth of that difference. A second search, twice as hard and from another seed, ended over 0.05 eV a cell above or below the first in 3 of 78 plain overlayers, and in 33 of 76 rebuilt layers. Those 33 differed by a median 3% of the mean reaction energy (0.04 eV), and four by over 10%. On the same structures and one k-point, VASP differed from our DFT code by a mean 0.7% in both 173 reaction energies (0.01 eV) and 100 removal energies (0.03 eV). Lower structures can still have been missed. A rebuilt layer's shift of levels depends on the structure that its search ended in, which all the methods share. In 76 such layers a second search moved it by a mean 22% (0.24 eV) in r²SCAN+rVV10, and by up to 2 eV, with a change of sign. It moved 78 plain overlayers' shifts by a mean 4%, and seven of those by 0.05 to 0.5 eV.", "doubts": ["Some of these results are doubtful; see the notes after them."], "lowest_structure_in_r²SCAN+rVV10": "Back bonds broken in the cell: 6. Added atoms that lie beneath a neighbour: 0. Atoms other than H, N, O, S and halogens that lie over 1.2 Å from the starting places that they best match: 1 Pd (up to 4.4 Å; 1 lifted by over 1.5 Å, and at most 2.3). New bonds among the surface's own atoms: 1 Pd–Pd.", "reaction_energies_eV (negative is downhill)": [{"reaction": "1/2 Cl₂(g) → Cl(surface)", "mean_from_the_starting_surface": {"r²SCAN+rVV10": -1.74, "RPBE": -1.01, "rev-vdW-DF2": -1.53}, "methods_on_its_sign": "they agree", "mean_from_6_to_8_in_the_cell": {"r²SCAN+rVV10": -0.96, "RPBE": -0.38, "rev-vdW-DF2": -0.83}}, {"reaction": "Cl(g) → Cl(surface)", "mean_from_the_starting_surface": {"r²SCAN+rVV10": -3.05, "RPBE": -2.3, "rev-vdW-DF2": -2.95}, "methods_on_its_sign": "they agree"}, {"reaction": "HCl(g) → Cl(surface) + 1/2 H₂(g)", "mean_from_the_starting_surface": {"r²SCAN+rVV10": -0.78, "RPBE": -0.1, "rev-vdW-DF2": -0.67}, "methods_on_its_sign": "they agree"}], "taking_off_an_atom": {"about": "The energy to take one atom of the surface into the gas, alone or with ligands from within 5 Å. PET-MAD-S ranked up to 12 unlike atoms that have enough within that reach, mostly with only their own and the nearest others, and DFT relaxed what the easiest of those left behind. That had no further search, so each value is an upper bound on its reaction's energy in this cell. A lone atom was taken from a modified site. Bonds and moves are net changes, since a like atom can drop into the hole. Only these products were tried.", "from_this_surface": [{"leaves_as": "Pd(g)", "its_unpaired_electrons_in_r²SCAN+rVV10": 0, "energy_eV": {"r²SCAN+rVV10": 4.58, "RPBE": 3.22, "rev-vdW-DF2": 4.27}, "methods_on_the_sign": "they agree", "bonds_cut": {"Pd–Pd": 6, "Pd–Cl": 2}, "net_bonds_gained_by_the_rest": {"Pd–Cl": 2}, "atoms_tried": 10, "largest_move_of_the_rest_Å": 0.99, "doubts": ["Some of these results are doubtful; see the notes after them."], "notes_on_the_results": {"doubts": ["It's magnetic in r²SCAN+rVV10 (26.4 μB over all atoms) but hardly or not at all in RPBE, so that may be r²SCAN's known excess of magnetism.", "In r²SCAN+rVV10 the program warned of: unconfirmed state.", "In RPBE the program warned of: unconfirmed state.", "In rev-vdW-DF2 the program warned of: unconfirmed state."]}}, {"leaves_as": "PdCl₂(g)", "its_unpaired_electrons_in_r²SCAN+rVV10": 2, "energy_eV": {"r²SCAN+rVV10": 3.06, "RPBE": 1.1, "rev-vdW-DF2": 2.81}, "methods_on_the_sign": "they agree", "bonds_cut": {"Pd–Pd": 1, "Pd–Cl": 4}, "net_bonds_gained_by_the_rest": {"Pd–Cl": 2}, "its_ligands": "It had 2 of its 2 ligands already.", "atoms_tried": 12, "largest_move_of_the_rest_Å": 2.37, "doubts": ["Some of these results are doubtful; see the notes after them."], "notes_on_the_results": {"doubts": ["It's magnetic in r²SCAN+rVV10 (27.0 μB over all atoms) but hardly or not at all in RPBE, so that may be r²SCAN's known excess of magnetism.", "In r²SCAN+rVV10 the program warned of: unconfirmed state.", "In RPBE the program warned of: unconfirmed state.", "In rev-vdW-DF2 the program warned of: unconfirmed state."]}}], "from_the_starting_surface": [{"leaves_as": "Pd(g)", "its_unpaired_electrons_in_r²SCAN+rVV10": 0, "energy_eV": {"r²SCAN+rVV10": 4.77, "RPBE": 3.22, "rev-vdW-DF2": 4.26}, "methods_on_the_sign": "they agree", "bonds_cut": {"Pd–Pd": 7}, "atoms_tried": 3, "largest_move_of_the_rest_Å": 0.07, "doubts": ["Some of these results are doubtful; see the notes after them."], "notes_on_the_results": {"doubts": ["It's magnetic in r²SCAN+rVV10 (25.8 μB over all atoms) but hardly or not at all in RPBE, so that may be r²SCAN's known excess of magnetism.", "In r²SCAN+rVV10 the program warned of: unconfirmed state.", "In RPBE the program warned of: unconfirmed state.", "In rev-vdW-DF2 the program warned of: unconfirmed state."]}}]}, "the_modified_layer": {"about": "All in r²SCAN+rVV10, as means over each group. For the surface's own atoms, two numbers are the values before and after the modification. Bonds are judged by distance. A back bond joins two of the starting surface's atoms, other than H and terminal groups, and counts as broken once it's 25% longer or another atom has gone into it. ICOHP (more negative for a stronger covalent bond, and not a bond energy) and the bond order ICOBI come from our DFT code's own, still provisional projection, and compare only between bonds of the same elements. Bader's charges are left out where their basins are in doubt. Löwdin's depend on the projection, and show only trends.", "added_atoms": [{"atoms": "6 Cl, bonded to 2 Pd", "height_over_those_Å": 1.18, "Bader_charge_e": -0.38, "Löwdin_charge_e": -0.28, "Cl–Pd": {"length_Å": 2.375, "range_Å": [2.29, 2.49], "ICOHP_eV": -2.09, "ICOBI": 0.33}}, {"atoms": "2 Cl, bonded to 4 Pd", "height_over_those_Å": 1.37, "Bader_charge_e": -0.39, "Löwdin_charge_e": -0.26, "Cl–Pd": {"length_Å": 2.57, "range_Å": [2.41, 2.77], "ICOHP_eV": -1.16, "ICOBI": 0.17}}], "lowest_and_highest_added_atom_over_the_starting_top_Å": [0.04, 2.48], "mean_distance_to_the_nearest_like_added_atom_Å": {"Cl": 3.25}, "the_surface's_atoms": [{"atoms": "6 Pd, bonded to 1 Cl of the added atoms", "rise_Å": 0.01, "Bader_charge_e": [0.0, 0.12], "change_of_Löwdin_charge_e": 0.1, "size_of_the_Hirshfeld_moment_μB": [0.42, 0.36], "back_bonds_an_atom": {"before": 9.8, "kept": 9.2, "broken": 0.7, "new": {"Pd": 0.2}}, "kept_back_bonds": {"to": "Pd", "length_Å": [2.739, 2.754], "ICOHP_eV": [-0.9, -0.87], "ICOBI": [0.162, 0.152]}}, {"atoms": "5 Pd, bonded to 2 Cl of the added atoms", "rise_Å": 0.13, "Bader_charge_e": [-0.02, 0.27], "change_of_Löwdin_charge_e": 0.24, "size_of_the_Hirshfeld_moment_μB": [0.42, 0.35], "back_bonds_an_atom": {"before": 7.0, "kept": 6.8, "broken": 0.2}, "kept_back_bonds": {"to": "Pd", "length_Å": [2.706, 2.782], "ICOHP_eV": [-0.99, -0.83], "ICOBI": [0.198, 0.158]}}, {"atoms": "1 lifted Pd, bonded to 4 Cl of the added atoms", "rise_Å": 2.29, "Bader_charge_e": [-0.02, 0.68], "change_of_Löwdin_charge_e": 0.52, "size_of_the_Hirshfeld_moment_μB": [0.42, 0.05], "back_bonds_an_atom": {"before": 7.0, "kept": 1.0, "broken": 6.0, "new": {"Pd": 1.0}}, "kept_back_bonds": {"to": "Pd", "length_Å": [2.752, 3.331], "ICOHP_eV": [-1.0, -0.16], "ICOBI": [0.192, 0.049]}}], "broken_back_bonds_in_the_cell": 6, "the_cell's_net_and_summed_absolute_moments_μB": {"before": [26.63, 26.7], "after": [25.65, 25.6]}}, "levels_eV": {"work_function_before_and_after": {"r²SCAN+rVV10": [4.75, 6.15], "RPBE": [4.56, 5.78], "rev-vdW-DF2": [5.04, 6.09]}, "its_change": {"r²SCAN+rVV10": 1.4, "RPBE": 1.23, "rev-vdW-DF2": 1.05}}, "other_structures": {"others_that_r²SCAN+rVV10_relaxed_to_within_0.01_to_0.2_eV_a_cell": 3, "some_with_other_sites_or_bonds (which needn't be the next lowest)": [{"r²SCAN+rVV10_energy_above_this_one_eV_a_cell": 0.36, "added_atoms": "8 Cl bonded to 2 Pd. Broken bonds of the surface's own: 0."}]}, "structure": {"about": "Relaxed in r²SCAN+rVV10, in Cartesian Å, and without its 40 deepest atoms.", "cell": [[11.004, 0.0, 0.0], [0.0, 7.781, 0.0], [0.0, 0.0, 29.0]], "added": ["Cl 8.11 7.55 14.03", "Cl 8.24 2.94 13.78", "Cl 10.50 5.20 13.78", "Cl 5.87 5.31 13.67", "Cl 2.67 5.95 13.13", "Cl 5.04 1.81 13.04", "Cl 1.56 2.16 12.73", "Cl 10.50 7.72 11.60"], "others": ["Pd 8.19 5.27 13.84", "Pd 5.54 3.87 11.73", "Pd 10.94 3.96 11.71", "Pd 2.80 4.03 11.68", "Pd 5.52 7.74 11.67", "Pd 8.09 0.00 11.66", "Pd 2.78 7.76 11.63", "Pd 8.24 3.78 11.56", "Pd 6.82 5.79 10.33", "Pd 9.60 5.80 10.30", "Pd 4.11 1.99 10.29", "Pd 4.11 5.83 10.27", "Pd 1.39 1.98 10.27", "Pd 9.64 1.93 10.24", "Pd 1.37 5.86 10.24", "Pd 6.84 1.94 10.22", "Pd 8.22 7.75 8.92", "Pd 0.00 3.91 8.90", "Pd 5.49 7.77 8.90", "Pd 8.26 3.88 8.90", "Pd 5.49 3.91 8.90", "Pd 2.76 0.01 8.88", "Pd 2.76 3.91 8.87", "Pd 11.00 7.77 8.87"]}, "notes_on_the_results": {"doubts": ["It's magnetic in r²SCAN+rVV10 (25.6 μB over all atoms) but hardly or not at all in RPBE, so that may be r²SCAN's known excess of magnetism.", "In r²SCAN+rVV10 the program warned of: unconfirmed state.", "In RPBE the program warned of: unconfirmed state.", "In rev-vdW-DF2 the program warned of: unconfirmed state.", "Of the starting surface: It's magnetic in r²SCAN+rVV10 (26.7 μB over all atoms) but hardly or not at all in RPBE, so that may be r²SCAN's known excess of magnetism.", "Of the starting surface: In r²SCAN+rVV10 the program warned of: unconfirmed state.", "Of the starting surface: In RPBE the program warned of: unconfirmed state.", "Of the starting surface: In rev-vdW-DF2 the program warned of: unconfirmed state."]}, "run_times": ["r²SCAN+rVV10 relaxation of the starting surface in our DFT code, with other functionals' single points (64 atoms): 3,912 s on 16 vCPUs (AMD EPYC).", "r²SCAN+rVV10 relaxations of a gas in our DFT code, with other functionals' single points, 6 runs (1 to 3 atoms): 29 to 2,171 s each on 8 vCPUs (AMD EPYC).", "relaxations with the treatment undone, on the learned potential PET-MAD-S (1.6): 21 s on 32 vCPUs (AMD EPYC).", "r²SCAN+rVV10 relaxations of the surfaces that products leave behind, in our DFT code, with other functionals' single points, 2 runs (63 to 71 atoms): 1,383 to 5,368 s each on 32 vCPUs (AMD EPYC).", "basin hopping on the learned potentials PET-MAD-XS and PET-MAD-S (1.6), 2 runs (72 atoms): 1,396 to 1,728 s each on 16 vCPUs (AMD EPYC).", "random changes to structures, with no calculation, 2 runs: 4 to 5 s each on 4 vCPUs (AMD EPYC).", "relaxations with a learned potential, and not DFT, 3 runs (72 atoms): 1 to 18 s each on one shared H100.", "r²SCAN+rVV10 relaxations of a coverage's candidates in our DFT code, with other functionals' single points (72 atoms): 9,196 s on 32 vCPUs (AMD EPYC)."]}